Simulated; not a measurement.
{"formula": "MnInVF6", "space_group": "C2", "property": "phonon spectrum", "method": {"name": "harmonic phonons by finite displacements in r²SCAN+U", "program": "The DFT code for the forces and phonopy 4.13 for the dynamical matrices, with our own scripts for the force constants, their interpolation and the sums", "known_error": "In our tests of r²SCAN on magnetic insulators, mostly with a U, the highest optical frequency at Γ, without any longitudinal shift, was typically 1% from the measured one and at worst 35% (17 crystals), and the entropy, which lacks the spins' part, up to 22% too low (4). Those tests had phonopy's usual interpolation, and not this one, which hasn't been tested against measurement. It's least sure for the softest sound waves, which it can make too stiff or too soft, and so for the displacements, above all in layers, chains or molecules."}, "notes": ["The force constants are from frozen waves at 6 distinct wavevectors, on a superlattice that is at least 10 Å across. One further wave was calculated apart, and the interpolation doesn't use it.", "The LO–TO splitting is from Born charges and ε∞ found by perturbation theory with PBEsol+U, on the crystal as relaxed in PBEsol+U, with a U of 3.9 eV on Mn and 2.4 eV on V, so the longitudinal modes and the highest frequency are less sure than the rest.", "The optical frequencies at Γ are without the shift of the longitudinal modes.", "The sums over the modes are given whether or not the crystal survives to each temperature, and leave out anharmonicity, thermal expansion and the spins' part.", "An instability between the calculated wavevectors could be missed, as could a weak one to a uniform strain.", "The Debye temperature is that of a Debye spectrum with the same mean frequency, and can lie far from the usual one, which rests on the sound waves.", "Wavevectors q are in the reciprocal axes of the conventional cell. After ≡ comes the shortest equivalent one.", "The remaining notes are on the crystal's structure and ground state.", "In our tests on five chlorides and bromides, the gap in r²SCAN with a U was up to 1.5 eV too narrow. We have tested no fluoride, whose gap may be several eV too narrow.", "r²SCAN+U can choose the wrong magnetic order, or give one to a crystal that really has none.", "With a U, an order of the d orbitals can distort a crystal far more than it really does."], "caution": "Some of these results are doubtful; see the notes after them.", "values": {"has_imaginary_modes": false, "highest_frequency_cm-1": 561, "optical_frequencies_at_gamma_cm-1": [51, 58, 59, 94, 97, 100, 150, 152, 182, 191, 230, 236, 256, 260, 319, 345, 350, 361, 370, 388, 443, 486, 495, 505], "highest_longitudinal_frequency_at_gamma_cm-1": 561, "frequencies_at_zone_boundary_cm-1": {"q = (1, 0, 0) ≡ (0, 1, 0)": [23, 32, 49, 57, 66, 68, 94, 97, 140, 145, 152, 168, 178, 222, 241, 260, 283, 307, 341, 366, 374, 382, 393, 439, 491, 508, 556], "q = (1/2, 1/2, 0)": [23, 38, 43, 49, 66, 72, 99, 113, 133, 148, 159, 165, 181, 215, 246, 275, 291, 294, 346, 357, 372, 385, 400, 452, 488, 507, 541], "q = (1, 0, 1/2) ≡ (0, 1, 1/2)": [26, 34, 42, 51, 55, 78, 90, 116, 132, 139, 151, 172, 173, 221, 245, 256, 296, 313, 347, 355, 368, 385, 400, 452, 495, 504, 526], "q = (1/2, 1/2, 1/2)": [29, 36, 45, 48, 60, 67, 98, 109, 131, 134, 152, 163, 184, 212, 249, 268, 296, 296, 347, 361, 373, 382, 393, 453, 497, 506, 517], "q = (0, 0, 1/2)": [37, 38, 44, 46, 61, 90, 92, 94, 110, 138, 173, 184, 192, 243, 245, 254, 260, 327, 344, 350, 367, 379, 387, 450, 480, 504, 560]}, "dispersion_cm-1": {"(ζ, 0, 0)": {"ζ = 0": [0, 0, 0, 58, 58, 75, 94, 97, 102, 151, 152, 189, 191, 236, 246, 256, 263, 319, 350, 361, 364, 388, 392, 470, 486, 505, 541], "ζ = 1/2*": [37, 43, 45, 55, 62, 77, 90, 117, 124, 143, 153, 170, 199, 220, 227, 279, 289, 297, 348, 358, 373, 384, 391, 455, 503, 509, 527], "ζ = 1": [23, 32, 49, 57, 66, 68, 94, 97, 140, 145, 152, 168, 178, 222, 241, 260, 283, 307, 341, 366, 374, 382, 393, 439, 491, 508, 556]}, "(0, ζ, 0)": {"ζ = 0": [0, 0, 0, 51, 59, 75, 94, 100, 101, 150, 153, 182, 201, 230, 244, 260, 260, 319, 345, 353, 370, 388, 394, 443, 495, 503, 556], "ζ = 1/2*": [15, 32, 47, 57, 60, 83, 91, 98, 104, 147, 147, 178, 204, 228, 234, 259, 273, 314, 342, 358, 376, 387, 391, 441, 493, 506, 556], "ζ = 1": [23, 32, 49, 57, 66, 68, 94, 97, 140, 145, 152, 168, 178, 222, 241, 260, 283, 307, 341, 366, 374, 382, 393, 439, 491, 508, 556]}, "(0, 0, ζ)": {"ζ = 0": [0, 0, 0, 52, 58, 88, 97, 98, 109, 152, 165, 182, 191, 231, 236, 256, 261, 327, 346, 350, 361, 370, 388, 459, 486, 505, 553], "ζ = 1/4*": [22, 23, 39, 50, 55, 92, 95, 96, 108, 144, 170, 183, 191, 237, 240, 255, 261, 327, 344, 351, 363, 375, 387, 454, 483, 504, 556], "ζ = 1/2": [37, 38, 44, 46, 61, 90, 92, 94, 110, 138, 173, 184, 192, 243, 245, 254, 260, 327, 344, 350, 367, 379, 387, 450, 480, 504, 560]}}, "density_of_states": {"bin_width_cm-1": 40, "percent_of_modes": [6, 15, 10, 9, 7, 7, 6, 6, 7, 12, 0, 4, 8, 3, 0]}, "mean_frequency_cm-1": 238, "mean_frequency_by_element_cm-1": {"Mn": 194, "In": 52, "V": 312, "F": 265}, "debye_temperature_of_the_mean_frequency_K": 457, "widest_gap_cm-1": 36, "branch_groups": [{"branches": 13, "range_cm-1": [0, 204], "kinetic_energy_percent": {"F": 56, "In": 23, "Mn": 13}}, {"branches": 5, "range_cm-1": [212, 327], "kinetic_energy_percent": {"F": 74, "Mn": 15}}, {"branches": 5, "range_cm-1": [340, 403], "kinetic_energy_percent": {"F": 89}}, {"branches": 4, "range_cm-1": [439, 561], "kinetic_energy_percent": {"F": 64, "V": 34}}], "zero_point_energy_meV_per_atom": 44.3, "vibrational_free_energy_meV_per_atom": {"50 K": 43, "100 K": 39, "200 K": 21, "298 K": -6, "600 K": -130, "1000 K": -351}, "vibrational_entropy_J_per_K_mol_atoms": {"50 K": 5.1, "100 K": 11.6, "200 K": 22.5, "298 K": 30.6, "600 K": 46.8, "1000 K": 59.2}, "isochoric_heat_capacity_J_per_K_mol_atoms": {"50 K": 6.9, "100 K": 12.3, "200 K": 18.9, "298 K": 21.7, "600 K": 24.0, "1000 K": 24.6}, "isochoric_specific_heat_at_298_K_J_per_g_K": 0.583, "mean_on_site_force_constant_N_per_m": {"Mn": 163, "In": 24, "V": 393, "F": 102}, "rms_displacement_along_one_axis_at_298_K_Å": {"Mn": 0.147, "In": 0.189, "V": 0.136, "F": 0.181}, "rms_displacement_along_one_axis_at_0_K_Å": {"Mn": 0.052, "In": 0.057, "V": 0.048, "F": 0.075}, "rms_displacement_by_axis_at_298_K_Å": {"Mn": {"a": 0.126, "b": 0.124, "c": 0.184}, "In": {"a": 0.195, "b": 0.184, "c": 0.187}, "V": {"a": 0.12, "b": 0.121, "c": 0.163}, "F": {"a": 0.174, "b": 0.169, "c": 0.198}}}, "structure": {"cell": {"a": 5.537, "b": 9.489, "c": 5.779, "beta": 90.11}, "sites": [["Mn", "2a", 0, 0, 0], ["In", "2b", 0, 0.6805, 0.5], ["V", "2a", 0, 0.3372, 0], ["F", "4c", 0.1251, 0.1809, 0.1823], ["F", "4c", 0.1704, 0.4703, 0.1881], ["F", "4c", 0.201, 0.8519, 0.1922]], "relaxed_in": "r²SCAN+U (U = 1.7 eV on Mn and 1 eV on V)", "starting_structure": "a calculated one from the Alexandria database"}, "ground_state": {"method": "r²SCAN+U", "program": "dft", "energy_above_hull_meV_per_atom": 53, "magnetic_order": "ferromagnetic", "kind_of_order_is_decided_in_this_method": false}, "notes_on_the_results": {"notes": ["For the interpolation, each force constant, apart from the dipoles' part, which is summed by Ewald's method, is shared among its pair's periodic images, with weights that fall as the seventh power of their distance, and the shares are then adjusted to meet Born and Huang's conditions of rotational invariance and zero stress. That leaves the modes at the superlattice's own wavevectors as they were calculated.", "Calculated apart, the lowest mode is 11 cm⁻¹ at q = (0, 1/4, 0), where the interpolation gives 11.", "The zone's boundary is listed only where a wave doubles the cell. The softest mode there has 60% of its kinetic energy on In and 35% on F.", "The forces are those of its calculated ferromagnetic order at 0 K.", "Its d or f orbitals are ordered, and how its modes split depends on which of their states the search found.", "The dispersion's lines are in the reciprocal axes of the conventional cell, and run from Γ up to the wave that doubles the primitive cell. A point with * is interpolated, which is least sure for the lowest branches, and can make a real mode imaginary, or an imaginary one real. At ζ = 0 the longitudinal modes have their shift for that direction.", "The remaining notes are on the crystal's structure and ground state.", "The crystal's relaxation began in space group P312 with 9 atoms in the primitive cell, and didn't keep that symmetry.", "The magnetic order is undecided, since the lowest states are too close to rank with confidence.", "The gap depends on the order: in r²SCAN+U and on the same k-points, another state, with opposed spins and no net moment, has a gap that is 0.13 eV wider."]}, "run_times": {"this_property": ["r²SCAN+U single point (9 atoms, 192 k-points, spin-polarised): 60 s on 4 vCPUs (AMD EPYC).", "r²SCAN+U single point, 143 runs (spin-polarised): from 18 s (9 atoms, 192 k-points) to 6.5 min (72 atoms, 30 k-points) on 16 vCPUs (AMD EPYC), summing to 2.8 h.", "PBEsol+U single point, 4 runs (9 atoms, spin-polarised): from 6 s (32 k-points, light settings) to 16 s (60 k-points) on 4 vCPUs (AMD EPYC), summing to 36 s.", "PBEsol+U search for the lowest filling of the orbitals, 2 runs (9 atoms, 3×3×3 k-mesh, spin-polarised, light settings): 8 to 21 s each on 4 vCPUs (AMD EPYC).", "PBEsol+U relaxation (9 atoms, 60 k-points, spin-polarised, 10 steps): 31 s on 4 vCPUs (AMD EPYC).", "PBEsol+U relaxation (9 atoms, 256 k-points, spin-polarised, 2 steps): 14 s on 16 vCPUs (AMD EPYC).", "PBEsol+U single point with band energies (9 atoms, 256 k-points, bands at 135 k-points, spin-polarised): 15 s on 16 vCPUs (AMD EPYC).", "PBEsol+U single point with band energies, 2 runs (9 atoms, 256 k-points, spin-polarised): 27 s (bands at 31 k-points) and 32 s (bands at 35 k-points) on 4 vCPUs (AMD EPYC).", "PBEsol+U DFPT permittivity and Born charges with their ground state (9 atoms, 90 k-points, 6×6×6 k-mesh for the field's response in a reduced basis, 1,280-point k-mesh for the sum of the electric susceptibility, spin-polarised): 4.2 min on 16 vCPUs (AMD EPYC).", "phonopy, phonon spectrum and thermal properties from given force constants (9 atoms): 3 s on 4 vCPUs (AMD EPYC).", "phonopy, phonon spectrum and thermal properties from given force constants (9 atoms): 14 s on 1 vCPU (Intel Xeon).", "phonopy, phonon density of states from given force constants (9 atoms): 5 s on 1 vCPU (Intel Xeon).", "phonopy, phonon dispersion from given force constants (9 atoms): 1 s on 1 vCPU (Intel Xeon).", "Together these used 46 vCPU-hours."]}}